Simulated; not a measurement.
{"material": "amorphous SiO₂/largely crystalline HfO₂ with an oxide layer of 75% Ga and 25% Ti", "family": "dipole layers between amorphous silica and largely crystalline hafnia", "design": {"dopant": "Ga", "codopant": "Ti", "share": 25}, "added_cations_1e14_per_cm2": {"Ga": 5.44, "Ti": 1.81}, "method": "Learned potentials made this structure. NEP89 quenched the two films, and PET-MAD relaxed them, and then, with every mass set to 25 u, melted the middle of the stack at 5000 K, held it at 3200 K for 4.5 ps, cooled it to 1400 K in 9 ps and then to 100 K, and relaxed it. r²SCAN at 500 eV (PAW, Γ point, dipole correction) then relaxed it for up to 12 steps, towards 0.12 eV/Å. Atoms tagged 0 stayed where the potentials put them, and those tagged 2 moved as one body. The undoped stacks' and crystalline oxides' values were calculated beforehand in the DFT code, with the same PAW files. A threshold shift is the vacuum step of a blank, which is the same stack with a layer of HfO₂, less this stack's.", "check_against_measurements": "This method missed its check: for six elements, differences between mean shifts were 0.32 V off, where 0.25 was allowed and predicting no change gives 0.44. That supports a large change's direction, and not its size. The other quantities are unchecked. No measured shift was compared for Ga. Measured with Ti alone, in other stacks: about +0.25 V for 1 nm of its oxide (Maeng et al., Applied Physics Letters 96, 082905, 2010).", "limits": "There is no silicon channel, gate metal or fixed charge, and the layer was put at the interface by hand. The potentials have no explicit long-range electrostatics. PET-MAD's energies favour large dipoles more than r²SCAN's do, so it probably exaggerates differences between layers. The slab's free faces can set its gap. The melt's height is fixed by an assumed volume for each oxide, which the added thickness mostly repeats.", "note": "This is one small glass. Its step scatters from glass to glass by 0.6 to 1.2 V, depending on the layer, so only the mean of many is a prediction. A state's shares are as the DFT code divides it among the atoms, and another division would give other shares.", "zero_of_the_shifts": "The blank only adds HfO₂ to HfO₂, which should shift nothing, yet its vacuum step lies 0.26 ± 0.05 V from that of the stack with no layer, for an unknown cause. So the zero of these shifts is unsure by about that much, and those from the blank were mostly more negative than the measured ones.", "threshold_shift_of_all_cells_V": {"mean": 0.077, "standard_error": 0.066, "cells": 128, "mean_from_the_stack_with_no_layer": 0.342}, "r2SCAN": {"vacuum_step_hafnia_less_silica_eV": -1.303, "slab_gap_eV": 2.954, "highest_filled_state_shares": {"O": 0.95, "Si": 0.01, "Hf": 0.05, "Ti": 0.0, "Ga": 0.0}, "lowest_empty_state_shares": {"O": 0.2, "Si": 0.0, "Hf": 0.02, "Ti": 0.75, "Ga": 0.02}, "threshold_shift_V": -0.552, "largest_force_left_eV_per_angstrom": 0.058, "dopants": {"Ga": {"effective_coordination_number": 3.92, "oxygen_bond_angstrom": 1.857, "share_of_its_oxygens_on_Si": 0.52, "share_of_its_oxygens_on_Hf": 0.39}, "Ti": {"effective_coordination_number": 5.14, "oxygen_bond_angstrom": 1.936, "share_of_its_oxygens_on_Si": 0.2, "share_of_its_oxygens_on_Hf": 0.7}}, "Si_O_Si_bridges": 39, "oxygens_on_one_Si": 18, "O_O_bonds": 0}, "structure_from_the_learned_potentials": {"cell_angstrom": [10.5, 10.5, 29.0], "elements": "O O O O O O O O O O Si O O Si O Si O Si Si Si O O Si O Si Si O O O O O O O O O Si Si Si Si O O O O Si Si Si Si O O O O O O Si O Si Si Si O Si Si O O O Si O O O O O O O Hf O O Hf O O O Hf Hf O Hf O Hf Hf Hf Hf O Hf O O Hf O O O Hf Hf Hf O O O O O O O O O O O O Hf Hf O Hf Hf O O O Hf O O Hf O O O O O Hf O O O O O O Hf O O Hf O O O O Hf Ti O O O Ga O O O O O O O O Ga Ga O Ti Ga Ga Ga O", "tags": "000000101001100110010111001110000001011111110011010100101011101010111111111211222211112211212122112222211112221211221211111121212122122122112222111111111111111111111", "positions_angstrom": [[5.554, 1.892, 6.386], [6.562, 4.452, 5.878], [10.26, 9.547, 7.823], [0.335, 1.472, 8.942], [4.855, 10.169, 7.75], [3.696, 0.195, 5.41], [8.465, 4.311, 9.66], [0.95, 10.071, 5.496], [9.68, 6.561, 10.407], [6.982, 8.707, 7.851], [5.445, 3.518, 6.68], [3.733, 6.471, 17.544], [2.305, 1.668, 12.549], [2.313, 3.588, 6.314], [0.058, 5.784, 8.089], [4.605, 6.586, 9.978], [1.803, 5.605, 12.268], [0.138, 5.9, 6.474], [1.889, 1.726, 8.546], [5.936, 7.551, 12.453], [4.656, 7.613, 8.656], [3.149, 5.862, 9.937], [2.171, 4.917, 10.859], [8.464, 5.383, 13.019], [2.177, 0.62, 5.87], [10.296, 10.442, 9.152], [5.915, 1.081, 14.824], [1.709, 9.613, 12.654], [4.62, 1.298, 11.585], [8.821, 9.131, 5.793], [3.919, 3.954, 6.222], [5.776, 3.847, 8.27], [0.394, 7.495, 6.125], [2.238, 0.575, 7.478], [6.264, 9.827, 5.61], [5.839, 0.623, 10.806], [7.304, 8.705, 6.238], [2.022, 0.438, 13.532], [9.931, 5.24, 9.531], [6.752, 4.203, 18.063], [8.743, 0.312, 9.504], [5.938, 5.595, 10.039], [4.733, 7.412, 11.358], [3.215, 2.047, 11.275], [7.601, 5.665, 6.32], [6.919, 4.729, 9.074], [8.065, 1.372, 10.485], [7.177, 0.483, 11.767], [7.612, 5.646, 7.942], [7.305, 5.343, 15.459], [9.173, 5.46, 5.874], [8.924, 2.259, 11.484], [2.057, 3.175, 7.861], [10.387, 9.056, 6.281], [0.319, 9.539, 10.454], [5.102, 0.3, 6.266], [10.016, 0.205, 19.835], [5.566, 8.991, 8.616], [3.154, 3.635, 11.154], [0.199, 9.345, 12.09], [7.098, 5.15, 13.849], [7.103, 7.134, 5.783], [7.365, 7.817, 11.766], [1.957, 2.213, 5.447], [10.252, 7.629, 14.682], [1.336, 4.87, 5.964], [5.616, 9.701, 10.088], [5.948, 9.419, 16.7], [5.576, 8.792, 13.426], [0.762, 4.459, 10.146], [2.771, 1.44, 9.852], [6.602, 1.734, 9.83], [5.043, 3.106, 18.4], [6.55, 7.058, 17.772], [8.334, 7.118, 19.956], [1.328, 7.275, 22.058], [4.782, 7.105, 19.826], [8.803, 7.914, 15.314], [8.328, 5.91, 23.534], [10.078, 4.61, 23.163], [4.83, 2.026, 22.061], [4.83, 5.907, 23.53], [8.506, 3.14, 18.553], [7.823, 2.013, 20.042], [6.728, 2.632, 15.539], [6.681, 5.799, 19.433], [6.576, 9.859, 23.16], [6.581, 4.614, 23.161], [0.538, 0.991, 16.853], [4.791, 8.276, 17.86], [6.577, 8.386, 21.768], [1.855, 1.922, 19.978], [1.327, 2.024, 22.062], [0.065, 4.173, 18.566], [1.327, 8.715, 23.583], [8.326, 0.657, 23.537], [3.211, 5.764, 19.379], [1.987, 10.162, 16.424], [10.076, 9.861, 23.161], [3.079, 3.136, 21.776], [10.078, 3.136, 21.775], [8.325, 8.716, 23.58], [4.832, 3.466, 23.587], [1.257, 6.091, 17.235], [9.993, 1.653, 19.036], [4.848, 1.711, 19.845], [0.354, 3.389, 14.008], [4.825, 0.657, 23.533], [10.078, 8.386, 21.771], [3.078, 8.388, 21.771], [0.931, 9.988, 19.616], [8.328, 7.274, 22.056], [1.243, 2.433, 18.184], [4.784, 3.288, 16.311], [4.827, 7.275, 22.056], [3.079, 4.61, 23.163], [2.933, 1.173, 17.678], [1.329, 5.906, 23.531], [4.93, 4.61, 19.73], [6.714, 0.429, 19.4], [9.209, 3.257, 16.555], [2.775, 9.17, 18.043], [9.955, 6.01, 19.486], [4.989, 9.762, 19.3], [8.329, 3.467, 23.587], [8.567, 10.031, 19.548], [10.075, 5.858, 21.575], [6.607, 3.6, 13.827], [8.328, 2.024, 22.063], [6.738, 1.728, 17.742], [1.327, 3.464, 23.59], [3.07, 0.608, 21.576], [8.417, 4.647, 19.85], [3.078, 5.859, 21.576], [10.074, 0.608, 21.578], [3.013, 0.17, 19.486], [4.828, 8.715, 23.584], [6.575, 0.609, 21.576], [5.081, 9.8, 14.987], [1.37, 6.664, 19.911], [1.325, 0.656, 23.535], [6.58, 5.859, 21.573], [6.581, 3.137, 21.773], [3.076, 9.862, 23.161], [10.492, 5.007, 16.672], [3.009, 3.936, 18.232], [9.577, 10.257, 12.691], [3.694, 8.445, 15.873], [8.806, 6.77, 11.939], [9.168, 6.057, 17.493], [10.272, 7.869, 12.951], [0.79, 0.723, 14.515], [1.032, 8.357, 15.465], [1.34, 3.457, 16.297], [8.585, 1.752, 14.674], [5.949, 6.178, 13.333], [2.769, 5.432, 15.024], [8.568, 1.208, 12.964], [2.518, 7.006, 16.113], [3.16, 0.19, 14.706], [10.374, 2.23, 15.277], [1.307, 4.946, 13.839], [7.8, 6.799, 16.428], [3.152, 4.15, 16.305], [0.071, 6.004, 14.861]]}, "structure_after_r2SCAN": {"cell_angstrom": [10.5, 10.5, 29.0], "elements": "O O O O O O O O O O Si O O Si O Si O Si Si Si O O Si O Si Si O O O O O O O O O Si Si Si Si O O O O Si Si Si Si O O O O O O Si O Si Si Si O Si Si O O O Si O O O O O O O Hf O O Hf O O O Hf Hf O Hf O Hf Hf Hf Hf O Hf O O Hf O O O Hf Hf Hf O O O O O O O O O O O O Hf Hf O Hf Hf O O O Hf O O Hf O O O O O Hf O O O O O O Hf O O Hf O O O O Hf Ti O O O Ga O O O O O O O O Ga Ga O Ti Ga Ga Ga O", "tags": "000000101001100110010111001110000001011111110011010100101011101010111111111211222211112211212122112222211112221211221211111121212122122122112222111111111111111111111", "positions_angstrom": [[5.554, 1.892, 6.386], [6.562, 4.452, 5.878], [10.26, 9.547, 7.823], [0.335, 1.472, 8.942], [4.855, 10.169, 7.75], [3.696, 0.195, 5.41], [8.462, 4.316, 9.659], [0.95, 10.071, 5.496], [9.686, 6.585, 10.374], [6.982, 8.707, 7.851], [5.445, 3.518, 6.68], [3.806, 6.663, 17.452], [2.335, 1.777, 12.52], [2.313, 3.588, 6.314], [0.058, 5.784, 8.089], [4.594, 6.583, 9.955], [1.831, 5.69, 12.187], [0.138, 5.9, 6.474], [1.889, 1.726, 8.546], [5.928, 7.65, 12.368], [4.656, 7.613, 8.656], [3.133, 5.882, 9.858], [2.172, 4.95, 10.799], [8.486, 5.527, 13.008], [2.177, 0.62, 5.87], [10.296, 10.442, 9.152], [5.896, 1.198, 14.635], [1.74, 9.725, 12.639], [4.652, 1.365, 11.545], [8.821, 9.131, 5.793], [3.919, 3.954, 6.222], [5.776, 3.847, 8.27], [0.394, 7.495, 6.125], [2.238, 0.575, 7.478], [6.264, 9.827, 5.61], [5.86, 0.65, 10.784], [7.304, 8.705, 6.238], [2.022, 0.564, 13.504], [9.925, 5.248, 9.526], [6.79, 4.438, 17.997], [8.751, 0.295, 9.518], [5.929, 5.598, 10.03], [4.698, 7.429, 11.322], [3.245, 2.108, 11.235], [7.601, 5.665, 6.32], [6.919, 4.729, 9.074], [8.086, 1.385, 10.473], [7.197, 0.53, 11.755], [7.612, 5.646, 7.942], [7.338, 5.589, 15.436], [9.173, 5.46, 5.874], [8.952, 2.293, 11.446], [2.057, 3.175, 7.861], [10.387, 9.056, 6.281], [0.36, 9.559, 10.434], [5.102, 0.3, 6.266], [10.06, 0.448, 19.74], [5.566, 8.991, 8.616], [3.183, 3.691, 11.087], [0.242, 9.424, 12.064], [7.124, 5.324, 13.853], [7.103, 7.134, 5.783], [7.35, 7.896, 11.651], [1.957, 2.213, 5.447], [10.292, 7.79, 14.613], [1.336, 4.87, 5.964], [5.631, 9.72, 10.082], [5.982, 9.6, 16.555], [5.56, 8.942, 13.268], [0.754, 4.46, 10.134], [2.78, 1.453, 9.844], [6.634, 1.738, 9.792], [5.086, 3.345, 18.319], [6.608, 7.294, 17.712], [8.39, 7.353, 19.858], [1.382, 7.512, 21.958], [4.815, 7.338, 19.729], [8.855, 8.127, 15.235], [8.381, 6.146, 23.434], [10.132, 4.847, 23.063], [4.884, 2.263, 21.961], [4.884, 6.143, 23.43], [8.548, 3.388, 18.464], [7.837, 2.26, 19.928], [6.692, 2.688, 15.455], [6.725, 6.025, 19.351], [6.63, 10.096, 23.06], [6.634, 4.85, 23.061], [0.539, 1.205, 16.796], [4.839, 8.482, 17.754], [6.63, 8.623, 21.668], [1.909, 2.16, 19.89], [1.381, 2.261, 21.963], [0.115, 4.401, 18.49], [1.38, 8.952, 23.484], [8.38, 0.894, 23.438], [3.252, 5.991, 19.284], [1.967, 10.367, 16.381], [10.13, 10.097, 23.061], [3.132, 3.372, 21.677], [10.132, 3.373, 21.675], [8.378, 8.952, 23.48], [4.885, 3.703, 23.488], [1.326, 6.281, 17.162], [10.028, 1.904, 18.969], [4.897, 1.937, 19.744], [0.365, 3.53, 13.924], [4.878, 0.894, 23.433], [10.132, 8.623, 21.671], [3.132, 8.624, 21.671], [0.977, 10.242, 19.492], [8.381, 7.511, 21.956], [1.274, 2.656, 18.113], [4.803, 3.442, 16.23], [4.881, 7.511, 21.957], [3.133, 4.847, 23.063], [2.936, 1.37, 17.585], [1.382, 6.142, 23.432], [4.959, 4.839, 19.65], [6.754, 0.659, 19.308], [9.299, 3.483, 16.475], [2.83, 9.371, 17.949], [10.008, 6.252, 19.389], [5.042, 9.992, 19.183], [8.382, 3.704, 23.488], [8.609, 10.279, 19.462], [10.129, 6.094, 21.476], [6.636, 3.779, 13.826], [8.382, 2.26, 21.963], [6.766, 1.947, 17.615], [1.381, 3.701, 23.491], [3.124, 0.845, 21.477], [8.471, 4.888, 19.763], [3.132, 6.096, 21.477], [10.127, 0.845, 21.478], [3.068, 0.386, 19.393], [4.881, 8.951, 23.484], [6.629, 0.845, 21.477], [5.073, 9.916, 14.851], [1.424, 6.904, 19.821], [1.378, 0.892, 23.435], [6.633, 6.095, 21.474], [6.634, 3.374, 21.674], [3.13, 10.098, 23.062], [10.54, 5.209, 16.59], [3.055, 4.144, 18.135], [9.626, 10.348, 12.663], [3.749, 8.577, 15.771], [8.798, 6.871, 11.878], [9.228, 6.28, 17.407], [10.31, 7.965, 12.889], [0.789, 0.868, 14.473], [1.071, 8.515, 15.386], [1.381, 3.653, 16.205], [8.594, 1.859, 14.654], [5.965, 6.33, 13.312], [2.792, 5.597, 14.929], [8.597, 1.278, 12.952], [2.572, 7.172, 16.024], [3.161, 0.333, 14.675], [10.379, 2.406, 15.22], [1.319, 5.085, 13.769], [7.851, 7.046, 16.367], [3.182, 4.318, 16.208], [0.095, 6.161, 14.797]]}, "run_times": ["melt and quench of 2 cells with the learned potential PET-MAD, 64 runs (165 atoms): 2,139 to 5,651 s each on 4 vCPUs (AMD EPYC, Intel Xeon).", "r²SCAN relaxation, 128 runs (165 atoms): 107 to 778 s each on 16 vCPUs (AMD EPYC, Intel Xeon).", "HSE06 single point, 4 runs (165 atoms): 545 to 797 s each on 16 vCPUs (AMD EPYC)."]}